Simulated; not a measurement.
{"formula": "Cs2Hg3Se4", "space_group": "Ibam", "property": "relaxed structure and formation energy", "method": {"name": "r²SCAN+rVV10", "program": "dft"}, "notes": ["A learned potential took the relaxation's first steps, and DFT finished it. No distortion of lower symmetry was looked for, except any that an order of spins or orbitals brings, so the crystal may be unstable against one.", "The values with spin–orbit coupling rest on a further run, with no atom moved. All the others leave it out.", "The hull is built from a list of measured and predicted phases of these elements, in the same method. Most of those were relaxed by a learned potential and then loosely by DFT, which in a few left the potential's cell as it was.", "A label such as Hg1 counts that element's sites, in the structure's order.", "The formation energy is relative to bcc Cs, solid Hg and trigonal Se.", "Our list of phases has no other structure of this formula, so none was compared.", "The gap in r²SCAN+rVV10 is typically 20 to 30% too narrow, by our tests."], "values": {"formation_energy_eV_per_atom": -0.754, "energy_above_hull_meV_per_atom": 0, "cohesive_energy_eV_per_atom": 2.38, "band_gap_eV": 1.75, "gap_is_direct": true, "least_direct_gap_eV": 1.75, "density_g_per_cm3": 6.81, "volume_Å3_per_atom": 32.07, "magnetic_order": "none", "formation_energy_with_spin_orbit_eV_per_atom": -0.761, "band_gap_with_spin_orbit_eV": 1.7, "least_direct_gap_with_spin_orbit_eV": 1.7, "dimensions_of_bonding": 3, "is_polar": false, "nearest_neighbours_Å": {"Hg–Se": 2.48, "Cs–Se": 3.64}, "neighbours": {"Cs": "8 Se at 3.64 to 3.90 Å [CsSe₈ cube]", "Hg1": "4 Se at 2.70 Å [HgSe₄ tetrahedron, angles 105 to 117°]", "Hg2": "4 Se (2 at 2.48 and 2 at 3.28 Å, the nearest two 163° apart) [HgSe₄, with angles of 83, 95, 97 and 163°]", "Se": "3 Hg (1 at 2.48, 1 at 2.70 and 1 at 3.28 Å, the nearest two 94° apart) and 4 Cs at 3.64 to 3.90 Å"}, "shortest_distances_of_other_pairs_Å": {"Hg–Hg": 3.79}, "lowest_mixture_of_other_formulas": [{"formula": "Cs2Hg6Se7", "space_group": "P4_2nm", "share_of_atoms": 0.667, "formation_energy_eV_per_atom": -0.554, "structure_is_by_analogy": true}, {"formula": "Cs2HgSe2", "space_group": "Pbam", "share_of_atoms": 0.333, "formation_energy_eV_per_atom": -1.046}], "energy_above_that_mixture_meV_per_atom": -36}, "measured": ["The measured optical gap is 2.1 eV, at an unstated temperature, taken here to be of the form with space group Ibam (quoted by Donsbach and Dehnen, Inorganic Chemistry Frontiers, 2017).", "Measured: band gap 2.6 eV.", "Measured: band gap 2.1 eV.", "Measured: density 6.83 g/cm³ (orthorhombic, X-ray density)."], "structure": {"cell": {"a": 6.456, "b": 12.11, "c": 14.77}, "sites": [["Cs", "8j", 0.2326, 0.3811, 0], ["Hg", "4a", 0, 0, 0.25], ["Hg", "8g", 0, 0.3366, 0.25], ["Se", "16k", 0.2184, 0.133, 0.1385]], "relaxed_in": "r²SCAN+rVV10", "before_relaxation": {"source": "a calculated one from the Materials Project", "space_group": "Ibam", "cell": {"a": 6.693, "b": 12.424, "c": 15.122}, "sites": [["Cs", "8j", 0.2324, 0.3802, 0], ["Hg", "4a", 0, 0, 0.25], ["Hg", "8g", 0, 0.3334, 0.25], ["Se", "16k", 0.2194, 0.1329, 0.1422]]}}, "notes_on_the_results": {"notes": ["Through its 4 Se, Hg1 shares edges with 2 Hg, and corners with 4 Hg (Hg–Se–Hg 94°). Through its 4 Se, Hg2 shares edges with 3 Hg, and corners with 2 Hg (Hg–Se–Hg 94°). That count leaves out Cs.", "The relaxed crystal is itself among the listed phases, one from the Materials Project, and the Materials Project or the COD lists a sample in its space group.", "No moments survive from a start with parallel spins.", "The band gap is direct, at Γ."], "on_the_method": {"known_error": "On compounds with a large volume per atom in our tests, it missed measured formation enthalpies by 0.06 eV per atom and volumes by 1.7% on average. Its competing phases and elements may have used any of our builds. Put on one zero, their energies agreed within 0.13 meV per atom in nine of ten, but about one magnetic run in fifty ended in another state."}}, "run_times": {"relaxation_and_ground_state": ["r²SCAN+rVV10 single point, 2 runs (18 atoms): 12 s (24 k-points, spin-polarised) and 12 s (81 k-points) on 16 vCPUs (AMD EPYC).", "r²SCAN+rVV10 single point (18 atoms, 12 k-points): 13 s on 4 vCPUs (AMD EPYC).", "r²SCAN+rVV10 relaxation (18 atoms, 24 k-points, 5 steps): 14 s on 16 vCPUs (AMD EPYC).", "r²SCAN+rVV10 single point with band energies (18 atoms, 24 k-points, bands at 58 k-points): 20 s on 16 vCPUs (AMD EPYC).", "r²SCAN+rVV10 single point with band energies (18 atoms, 24 k-points, bands at 4 k-points): 15 s on 4 vCPUs (AMD EPYC).", "r²SCAN+rVV10+SOC single point with band energies (18 atoms, 12 k-points, bands at 9 k-points): 22 s on 16 vCPUs (AMD EPYC).", "Together these used 23 vCPU-minutes."]}}